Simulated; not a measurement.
{"formula": "SrPdBi", "space_group": "Pnma", "property": "optical response and colour of a metal", "method": {"name": "r²SCAN+rVV10", "program": "dft", "known_error": "In our tests on 21 metals, its reflectance near 633 nm missed the measured one by 4 percentage points in the median, but by 19 to 28 in copper, TiN and AuAl₂, and in an earlier test by 38 in VN."}, "notes": ["The spectrum is that of independent particles, without local fields or spin–orbit coupling. The free electrons' damping isn't calculated, but taken as 0.1 eV. The transitions between bands are smeared by 0.1 eV, and their lifetimes, which would smooth peaks and dips, are left out.", "A reflectance is a flat surface's at normal incidence, and the colour is that of its mirror reflection in daylight. They and ε are means over polarisations. The film is free-standing and has that mean ε, and the sunlight is AM1.5G. The sphere is far smaller than the wavelength, and a value for a range is a mean over photon energy. The dip is the lowest clear local minimum from 390 to 750 nm, and its place is only rough.", "The lowest plasmon is taken as the first energy at which ε₁ rises through zero with an ε₂ under 2, or under 5 if that zero is sharp. The strongest peak of energy loss can lie far higher. Over 8 eV ε₁ often grazes zero, so the plasmon can be many eV wide, and another zero could have counted. Its energy hasn't been tested against measurement."], "caution": "The crystal's structure or ground state is in some doubt; see the notes after the results.", "structure": {"cell": {"a": 7.855, "b": 4.838, "c": 8.201}, "sites": [["Sr", "4c", 0.0098, 0.25, 0.1997], ["Pd", "4c", 0.3126, 0.25, 0.9181], ["Bi", "4c", 0.19, 0.25, 0.5915]], "relaxed_in": "r²SCAN+rVV10", "starting_structure": "a calculated one from the Open Quantum Materials Database"}, "values": {"unscreened_plasma_energy_of_free_electrons_eV": 3.22, "least_unscreened_plasma_energy_over_polarisations_eV": 2.56, "polarisation_of_plasmon_and_onset": "along b", "lowest_plasmon_eV": 11.96, "interband_onset_eV": null, "reflectance_percent": {"450 nm": 40, "550 nm": 36, "633 nm": 29, "650 nm": 29}, "permittivity_at_633_nm": {"ε1": 6.2, "ε2": 6.4}, "dip_in_reflectance": {"wavelength_nm": 660, "reflectance_percent": 29}, "interband_ε2": {"0.5 eV": 26, "0.75 eV": 24, "1 eV": 19, "1.25 eV": 11, "1.5 eV": 6.8, "2 eV": 6.3, "3 eV": 12, "5 eV": 5.5}, "colour_CIELAB": {"L*": 66, "a*": -8, "b*": -6, "C*": 10}, "sunlight_absorbed_by_an_opaque_piece_percent": 56, "daylight_through_a_10_nm_film_percent": 40, "width_of_hyperbolic_range_eV": 0.0, "absorption_of_a_small_sphere_in_water_um2_per_um3": {"400 to 700 nm": 14, "700 to 1350 nm": 12}, "mean_interband_ε2_from_800_to_2500_nm": 17}, "ground_state": {"method": "r²SCAN+rVV10", "program": "dft", "energy_above_hull_meV_per_atom": 0, "magnetic_order": "none"}, "notes_on_the_results": {"notes": ["The free electrons' plasma energy is 3.22 eV (2.6 along a, 4.0 along b and 3.0 along c). The plasmon is given for light polarised along b, where the crystal conducts best. That polarisation's ε₁ first rises through zero at 1.68 eV, but with an ε₂ of 5.5 that is too damped to count as a plasmon. The lowest zero that is sharp, or has little loss, is the plasmon at 11.96 eV.", "Up to 8 eV, the mean ε₂ of the transitions between bands has a local peak of 13 at 2.5 eV. For light polarised along b, the ε₂ of the transitions between bands is already over 1 at 0.3 eV, the lowest energy that is looked at, so no onset is given. A clear window, in which it stays under 1 just above the plasmon, is looked for only where the plasmon lies under 5 eV.", "At 633 nm, depending on the polarisation, it reflects 34% along a, 25% along b and 27% along c, a contrast of 9 points.", "Between 0.5 and 5 eV, a small sphere of it in water absorbs with its most prominent peak at 1.56 eV, where its cross-section for each volume is 20 μm² per μm³ and ε is −1.8 + 5.8i for the polarisation that absorbs most. By 5 eV that cross-section has risen further, to 69. The sphere's plasmon needs ε₁ near −3.5 and a small ε₂.", "From 5.46 eV to 6.61 eV, ε₁ is negative for one polarisation and positive for another, and that is the widest of several such stretches. But to count as hyperbolic it has to be larger in size than ε₂ in both, and no such range is 0.05 eV wide. Within that stretch it comes nearest at 6.33 eV, where ε is 0.78 + 5.1i along a, −1.0 + 6.5i along b and −0.01 + 6.0i along c.", "The remaining notes are on the crystal's structure and ground state.", "Learned potentials relaxed some other structures of this formula and put them higher, and DFT didn't calculate them, so one may still be lower."]}, "run_times": {"this_property": ["r²SCAN+rVV10 single point with independent-particle optics (12 atoms, 192 k-points, 96-point k-mesh for the optics, 214 bands, k·p interpolation between the k-points): 48 s on 16 vCPUs (AMD EPYC)."]}}